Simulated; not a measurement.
{"formula": "SrCu2SiSe4", "space_group": "I222", "property": "Raman spectrum", "method": {"name": "harmonic modes at Γ, from force constants, Born charges and Raman tensors by perturbation theory in r²SCAN, with Placzek's formula for a powder's areas at 532 nm and 300 K, off resonance", "program": "The DFT code, with our own scripts for the modes, their symmetries and their areas", "known_error": "In our tests on 40 insulators, half of 110 measured Raman lines were met within 1.4%, and nine in ten within 7%; none of those crystals had an imaginary mode at Γ."}, "notes": ["Strongest means of largest area. Widths aren't calculated, and a narrow line may stand taller.", "A mode whose frequency is imaginary or zero has no Raman strength.", "Only a few kinds of bond are examined in naming a mode's motion, so it may also stretch others.", "A negative frequency is an imaginary one.", "Copper's filled 3d levels lie too high in r²SCAN, which often makes the gap far too narrow, so the electrons' response may be several times too large.", "Stability away from Γ wasn't calculated.", "The remaining notes are on the crystal's structure and ground state.", "r²SCAN puts Cu's and Ag's filled d levels too high, so such a compound's gap is typically 0.6 to 1.1 eV too narrow, and can close."], "caution": "Some of these results are doubtful; see the notes after them.", "structure": {"cell": {"a": 6.501, "b": 7.235, "c": 8.02}, "sites": [["Sr", "2a", 0, 0, 0], ["Cu", "4j", 0, 0.5, 0.1636], ["Si", "2c", 0, 0, 0.5], ["Se", "8k", 0.2045, 0.1816, 0.6646]], "relaxed_in": "r²SCAN", "starting_structure": "a calculated one, made by putting other elements into a structure from the Materials Project or the Crystallography Open Database and relaxing it with the learned potential PET-OMat"}, "values": {"lines_allowed_by_symmetry": 21, "strongest_line_cm-1": null, "strongest_line_percent_of_area": null, "strongest_line_efficiency_1e-9_per_cm_per_sr": null, "total_efficiency_1e-9_per_cm_per_sr": null, "lines": [{"frequency_cm-1": -38, "symmetry": "B3", "area_percent_of_strongest": null, "kinetic_energy_and_motion": "Cu 93%"}, {"frequency_cm-1": -31, "symmetry": "B2", "area_percent_of_strongest": null, "kinetic_energy_and_motion": "Cu 81%, Se 16%"}, {"frequency_cm-1": 50, "symmetry": "B1", "area_percent_of_strongest": null, "kinetic_energy_and_motion": "Cu 77%"}, {"frequency_cm-1": 51, "symmetry": "B3", "area_percent_of_strongest": null, "kinetic_energy_and_motion": "Sr 47%, Se 44%"}, {"frequency_cm-1": 59, "symmetry": "B2", "area_percent_of_strongest": null, "kinetic_energy_and_motion": "Se 51%, Sr 37%"}, {"frequency_cm-1": 95, "symmetry": "A", "area_percent_of_strongest": null, "kinetic_energy_and_motion": "Cu 99%"}, {"frequency_cm-1": 106, "symmetry": "B1", "area_percent_of_strongest": null, "kinetic_energy_and_motion": "Sr 66%, Se 29%"}, {"frequency_cm-1": 111, "symmetry": "B2", "area_percent_of_strongest": null, "kinetic_energy_and_motion": "Se 47%, Sr 33%"}, {"frequency_cm-1": 112, "symmetry": "B3", "area_percent_of_strongest": null, "kinetic_energy_and_motion": "Se 63%, Sr 37%"}, {"frequency_cm-1": 120, "symmetry": "A", "area_percent_of_strongest": null, "kinetic_energy_and_motion": "Se 100%"}, {"frequency_cm-1": 125, "symmetry": "B2", "area_percent_of_strongest": null, "kinetic_energy_and_motion": "Se 75%"}, {"frequency_cm-1": 150, "symmetry": "B3", "area_percent_of_strongest": null, "kinetic_energy_and_motion": "Se 79%"}, {"frequency_cm-1": 156, "symmetry": "B1", "area_percent_of_strongest": null, "kinetic_energy_and_motion": "Se 90%"}, {"frequency_cm-1": 170, "symmetry": "A", "area_percent_of_strongest": null, "kinetic_energy_and_motion": "Se 100%"}, {"frequency_cm-1": 172, "symmetry": "B1", "area_percent_of_strongest": null, "kinetic_energy_and_motion": "Se 93%"}, {"frequency_cm-1": 217, "symmetry": "A", "area_percent_of_strongest": null, "kinetic_energy_and_motion": "Se 100%"}, {"frequency_cm-1": 261, "symmetry": "B3", "area_percent_of_strongest": null, "kinetic_energy_and_motion": "Cu 67%, Se 33%; stretches Cu–Se"}, {"frequency_cm-1": 263, "symmetry": "B2", "area_percent_of_strongest": null, "kinetic_energy_and_motion": "Cu 64%, Se 36%; stretches Cu–Se"}, {"frequency_cm-1": 397, "symmetry": "B3", "area_percent_of_strongest": null, "kinetic_energy_and_motion": "Si 81%, Se 18%; stretches Si–Se"}, {"frequency_cm-1": 408, "symmetry": "B1", "area_percent_of_strongest": null, "kinetic_energy_and_motion": "Si 83%, Se 17%; stretches Si–Se"}, {"frequency_cm-1": 409, "symmetry": "B2", "area_percent_of_strongest": null, "kinetic_energy_and_motion": "Si 82%, Se 18%; stretches Si–Se"}], "optical_modes_by_where_symmetry_allows_them": {"Raman": "4A", "Raman and infrared": "5B1 + 6B2 + 6B3"}, "mean_electronic_permittivity": 6.88}, "ground_state": {"method": "r²SCAN", "program": "dft", "energy_above_hull_meV_per_atom": 45, "magnetic_order": "none"}, "notes_on_the_results": {"notes": ["In r²SCAN the least direct gap is only 0.65 eV, under our limit of 0.7 eV, below which a response of third order depends strongly on the gap, and may not be converged. So the lines' areas are unsettled, and nothing that rests on them counts as a value.", "By the unsettled areas, the line of largest area above 50 cm⁻¹, at 217 cm⁻¹ and of symmetry A, has an efficiency of 3466 × 10⁻⁹ per cm and steradian, and 46% of the area of all the transverse lines above 50 cm⁻¹. Together, they have 7593 × 10⁻⁹ per cm and steradian.", "In the vibration at 217 cm⁻¹, with the largest move of an atom taken as 0.1 Å, the first-order changes of length include +0.10 Å for Si–Se (2.29 Å long), −0.02 Å for Cu–Se (2.33 Å long) and −0.05 to 0.00 Å for Sr–Se (3.28 Å long).", "With a least direct gap of only 0.65 eV in r²SCAN, the Raman strengths are rough, and in our test a gap of 1.2 eV gave ZnO the wrong strongest line. They grow fast as a gap narrows, so any error in the gap shows in them, and a laser of 2.33 eV that is near the real gap, or above it, gives other strengths, by resonance.", "An imaginary frequency means that in r²SCAN the crystal would distort along that vibration. Moving the atoms along the vibration at 38i cm⁻¹ would lower the space group to C2.", "Polar modes are given at their transverse frequencies, with only the Raman area that is scattered within about 15 cm⁻¹ of those. Their longitudinal and oblique waves scatter at other frequencies, up to 424 cm⁻¹, and are left out of the lines, the total and the shares.", "The remaining notes are on the crystal's structure and ground state.", "Another structure of this formula, one from our own calculations in space group Ama2, lies 42 meV per atom below the crystal."]}, "run_times": {"this_property": ["r²SCAN DFPT Γ-point phonons, permittivity and Born charges with their ground state (8 atoms, 6×6×6 k-mesh, 9×9×9 k-mesh for the density and further k-points of its own for the field's response): 5.0 min on 16 vCPUs (Intel Xeon).", "r²SCAN DFPT Γ-point phonons with their ground state (8 atoms, 768 k-points): 4.9 min on 16 vCPUs (Intel Xeon).", "r²SCAN DFPT Raman tensors and χ⁽²⁾ with their ground state (8 atoms, 4×4×4 k-mesh, 10×10×10 k-mesh for the density and further k-points of its own for the field's response): 9.0 min on 16 vCPUs (Intel Xeon).", "Together these used 5.1 vCPU-hours."]}}